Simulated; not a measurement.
{"formula": "CaSn2S4", "space_group": "Pnma", "property": "lattice thermal conductivity", "of": {"temperature_K": 300}, "method": {"name": "harmonic phonons by finite displacements in r²SCAN+rVV10", "program": "Our DFT code for the forces and phonopy 4.13 for the interpolation, with our own scripts for the force constants and sums", "known_error": "In our tests of r²SCAN, 11 of 136 crystals with a measured structure had an imaginary mode, and in 7 crystals whose lowest mode was at 20i to 73i cm⁻¹, VASP's lay within 9 cm⁻¹ of it."}, "notes": ["Wavevectors q are in the reciprocal axes of the conventional cell.", "The values leave out spin–orbit coupling.", "The remaining notes are on the crystal's structure and ground state.", "The gap in r²SCAN+rVV10 is typically 20 to 30% too narrow, by our tests."], "caution": "Some of these results are doubtful; see the notes after them.", "structure": {"cell": {"a": 13.993, "b": 8.152, "c": 6.644}, "sites": [["Ca", "4c", 0.2277, 0.25, 0.488], ["Sn", "4a", 0, 0, 0], ["Sn", "4c", 0.4026, 0.25, 0.9151], ["S", "4c", 0.0626, 0.25, 0.7213], ["S", "4c", 0.4027, 0.25, 0.2725], ["S", "8d", 0.1734, 0.5225, 0.247]], "relaxed_in": "r²SCAN+rVV10", "starting_structure": "a calculated one from the Open Quantum Materials Database"}, "values": {"conductivity_W_per_m_K": null}, "ground_state": {"method": "r²SCAN+rVV10", "program": "our DFT code", "energy_above_hull_meV_per_atom": 79, "magnetic_order": "none"}, "notes_on_the_results": {"notes": ["No conductivity was calculated, since the Boltzmann equation needs every phonon to be real.", "There are imaginary modes at 2 of the 8 wavevectors that were calculated. The lowest calculated mode is 16i cm⁻¹ at q = (1/2, 0, 1/2). It has 51% of its kinetic energy on Sn and 48% on S. S moves furthest. So the crystal would probably distort at 0 K, unless zero-point motion prevents it. Heat can make such a structure stable, which harmonic phonons can't show."]}, "run_times": {"this_property": ["Our DFT code, r²SCAN+rVV10 single point, 113 runs: from 11 s (28 atoms, 32 k-points) to 1.9 min (56 atoms, 16 k-points) on 16 vCPUs, summing to 96 min.", "Our DFT code, r²SCAN DFPT permittivity and Born charges with their ground state (28 atoms, 24 k-points, further k-points of its own for the field's response): 2.1 min on 16 vCPUs (Intel Xeon).", "phonopy, phonon spectrum and thermal properties from given force constants (28 atoms): 5 s on 4 vCPUs (AMD EPYC).", "phonopy, phonon density of states from given force constants (28 atoms): 3 s on 4 vCPUs (AMD EPYC).", "Together these used 26 vCPU-hours."]}}